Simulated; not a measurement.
{"formula": "Hf5Bi", "space_group": "Cmmm", "property": "plasma frequency and Fermi velocity", "method": {"name": "r²SCAN", "program": "The DFT code and BoltzTraP2 26.3.1", "known_error": "In our tests on 28 metals, its plasma frequencies missed the measured ones by 13% in the median and were mostly too high, most of all in the magnets Fe and FeSn, at 1.7 and 2.6 times the measured."}, "notes": ["BoltzTraP2 interpolated the bands from 1717 irreducible k-points. The sums over the Fermi surface are at 300 K, without spin–orbit coupling. The plasma frequency is Drude's, unscreened. All electrons are taken to have one mean free path λ, which isn't calculated. Correlations that make electrons heavier are left out."], "structure": {"cell": {"a": 4.384, "b": 14.223, "c": 4.334}, "sites": [["Hf", "2a", 0, 0, 0], ["Hf", "4i", 0, 0.329, 0], ["Hf", "4j", 0, 0.1731, 0.5], ["Bi", "2c", 0.5, 0, 0.5]], "relaxed_in": "r²SCAN", "starting_structure": "a calculated one from the Alexandria database"}, "values": {"plasma_frequency_eV": 2.82, "rms_fermi_velocity_1e5_m_per_s": 2.4, "resistivity_times_mean_free_path_1e-16_ohm_m2": 16.5, "lowest_plasma_frequency_eV": 2.5, "highest_plasma_frequency_eV": 3.21, "resistivity_times_mean_free_path_along_best_axis_1e-16_ohm_m2": 12.5, "resistivity_times_mean_free_path_along_worst_axis_1e-16_ohm_m2": 21.3}, "ground_state": {"method": "r²SCAN", "program": "dft", "energy_above_hull_meV_per_atom": 51, "magnetic_order": "none"}, "notes_on_the_results": {"notes": ["The plasma frequency is 3.21 eV along a, 2.71 along c and 2.50 along b, with a root mean square of 2.82. On their own k-mesh, these sums have 1.19 states per eV and atom at the Fermi level.", "The resistivity times λ is 12.5 × 10⁻¹⁶ Ω m² along a, 18.4 along c and 21.3 along b, with a harmonic mean of 16.5."]}, "run_times": {"this_property": ["r²SCAN single point with band energies (6 atoms, 336 k-points, bands at 110 k-points): 46 s on 4 vCPUs (Intel Xeon).", "r²SCAN single point with band energies, 6 runs (6 atoms, 336 k-points): from 8 s (bands at 264 k-points) to 40 s (bands at 320 k-points) on 16 vCPUs, summing to 2.1 min.", "BoltzTraP2, band interpolation and Boltzmann transport, 4 runs (6 atoms, 6 bands): from 4 s (110 irreducible k-points) to 20 s (1,717 irreducible k-points) on 4 vCPUs (AMD EPYC), summing to 34 s.", "Together these used 40 vCPU-minutes."]}}